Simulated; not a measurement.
{"formula": "KI", "space_group": "Fm-3m", "property": "the optical frequencies, with the atoms that move in each", "method": {"name": "lattice dynamics at Γ, starting from the crystal as relaxed in r²SCAN-L", "program": "VASP 6.6.1", "run_in": "r²SCAN-L", "as_run": ["VASP calculated the vibrations at Γ from displacements in r²SCAN-L, for the relaxed crystal."], "in_general": "The harmonic frequencies at the zone centre of the primitive cell are calculated in the ground state's own method and magnetic order, for a metal or an insulator. They leave out the longitudinal shift, anharmonicity and the rest of the zone, so they can't show that a crystal is stable. Against 15 or more crystals' measurements, r²SCAN's and HSE06's highest frequency was typically 2 or 3% off, more if soft. Our DFT code gives the force constants, or VASP the forces on displaced atoms, from which our own scripts take them. The scripts impose the crystal's symmetry and the acoustic sum rule, and find the modes."}, "notes": ["VASP calculated the vibrations at Γ from displacements in r²SCAN-L, for the relaxed crystal."], "values": {"lowest_optical_vibration_at_Γ_in_cm⁻¹": 102, "highest_vibration_at_Γ_without_the_longitudinal_shift_in_cm⁻¹": 102}, "structure": {"cell": {"a": 7.039}, "sites": [["K", "4a", 0, 0, 0], ["I", "4b", 0.5, 0.5, 0.5]], "relaxed_in": "r²SCAN-L", "starting_structure": "a measured one from the Crystallography Open Database"}, "notes_on_the_results": {"notes": ["Optical vibrations at Γ in cm⁻¹: 102 (×3). Its kinetic energy is 76% K and 24% I. In a polar crystal these are the transverse frequencies.", "Each element's frequency in cm⁻¹, if one of its atoms moved in every primitive cell, all in step, with the other atoms held, as a root mean square over sites and directions: K 89 and I 49. The root mean square of all the frequencies at Γ, with the three acoustic ones as zero, is 72 cm⁻¹."]}, "run_times": {"this_calculation": ["VASP, r²SCAN-L forces in one displaced cell for Γ phonons, 2 runs (2 atoms, 5×5×5 k-mesh): 35 to 40 s each on 16 vCPUs (AMD EPYC)."]}}